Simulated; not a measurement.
{"formula": "Ag2MnGeTe4", "space_group": "I-42m", "property": "refractive index and optical absorption", "method": {"name": "r²SCAN+rVV10 by independent particles, moved to HSE06's gap, without excitons, local fields, phonons or spin–orbit coupling", "program": "dft", "known_error": "In our test on PbTe, whose gap spin–orbit coupling nearly closes, this method falsely made it a solar cell of 28% efficiency."}, "notes": ["Spin–orbit coupling, which is left out, may change the gap and this spectrum.", "HSE06 can hold up moments and open a false gap in a compound that is really a metal, as many with one d electron or a mixed valence are.", "The onsets share the error of HSE06's gap. In our tests on eight chalcogenides of divalent manganese, HSE06 missed the measured gap by 0.3 eV on average, and was about 1 eV too narrow in the one oxide.", "The remaining notes are on the crystal's structure and ground state.", "The ground state's band edges weren't searched for again with spin–orbit coupling, so its gap with that may be too wide. The ground state's two gaps alone don't show whether spin–orbit coupling has inverted the bands.", "r²SCAN+rVV10 can choose the wrong magnetic order, or give one to a crystal that really has none."], "caution": "Some of these results are doubtful; see the notes after them.", "structure": {"cell": {"a": 6.229, "c": 12.689}, "sites": [["Ag", "4d", 0, 0.5, 0.25], ["Mn", "2a", 0, 0, 0], ["Ge", "2b", 0, 0, 0.5], ["Te", "8i", 0.241, 0.241, 0.3794]], "relaxed_in": "r²SCAN+rVV10", "starting_structure": "a calculated one from the Materials Project"}, "values": {"refractive_index_at_long_wavelengths": 3.23, "electronic_permittivity": 10.4, "refractive_index_at_589_nm": 3.0, "refractive_index_at_589_nm_by_polarisation": {"across c": 2.95, "along c": 3.11}, "birefringence_at_long_wavelengths": 0.134, "birefringence_at_589_nm": 0.168, "abbe_number": null, "onset_of_direct_absorption_at_1_per_μm_eV": 0.79, "onset_above_band_gap_eV": 0.03, "onset_of_direct_absorption_at_10_per_μm_eV": 1.38, "direct_absorption_at_589_nm_per_μm": 14, "efficiency_of_an_ideal_solar_cell_0.5_μm_thick_by_direct_absorption_percent": 24.4}, "ground_state": {"method": "r²SCAN+rVV10", "program": "dft", "energy_above_hull_meV_per_atom": 39, "magnetic_order": "antiferromagnetic"}, "notes_on_the_results": {"notes": ["Spin–orbit coupling takes much of r²SCAN+rVV10's gap, so this spectrum, which lacks it, may be far from the real one.", "Every transition is moved up by 0.47 eV, which makes the least direct gap 0.76 eV, as in HSE06. That is also its band gap.", "The transition across r²SCAN+rVV10's least direct gap is allowed: its Kane energy 2|p|²/m is 1.79 eV, as a mean over polarisations (2.7 across c and 0.03 along c). That is summed over the 2 transitions within about 0.03 eV of the lowest.", "Some polarisation reaches 1 per μm at 0.77 eV, and at 0.91 eV all of them do, a spread of 0.14 eV. By axis, it is first reached at 0.77 eV across c and 0.91 eV along c.", "Up to 8 eV, the mean ε₂, smoothed, has peaks of 5.3 at 1.8 eV, 9.2 at 3.9 eV and 9.6 at 4.9 eV.", "Light of 589 nm lies above the direct gap, so the index there is the real part of a complex one, which we haven't tested and which can change fast with the wavelength. The mean index rises by 0.2912 from 656 to 486 nm, for an Abbe number of 6.9, which doesn't count, since the crystal absorbs at or near those wavelengths.", "Sunlight (AM1.5G) offers 56.8 mA/cm² above the band gap of 0.76 eV, of which a film 500 nm thick on a mirror, with no reflection at its front, absorbs 55.0. With only the radiative loss of a perfect absorber with that gap, a film's efficiency would be 24.4%. That is as uncertain as the absorption near the edge.", "The shift exceeds the gap that it corrects, so the strength of the absorption near the edge is uncertain. Where that absorption is strong, the index is uncertain too, even at long wavelengths. In a magnet one shift for all transitions is crude, and those within an ion's own shell, which colour many such crystals, are missing. If p, d or f levels of Te form a band edge, spin–orbit coupling mixes them, which can shrink the spread between polarisations.", "The order of its spins splits polarisations that the given structure makes alike, so the spread of the onsets is unsure, and the birefringence may owe something to that order.", "The remaining notes are on the crystal's structure and ground state.", "Calculated moments can open a gap as narrow as this crystal's in one that is really a metal, as r²SCAN's do in TaSe₂, though a real gap may also be wider."]}, "run_times": {"this_property": ["HSE06 single point with band energies, 2 runs (16 atoms, 25 k-points, spin-polarised): 98 s (bands at 6 k-points) and 1.9 min (bands at 5 k-points) on 32 vCPUs (AMD EPYC).", "PBEsol+U single point, 2 runs (16 atoms, 9 k-points, spin-polarised): 14 to 18 s each on 4 vCPUs (AMD EPYC).", "PBEsol+U search for the lowest filling of the orbitals (16 atoms, 9 k-points, spin-polarised, light settings): 14 s on 4 vCPUs (AMD EPYC).", "HSE06 single point with band energies (16 atoms, 25 k-points, bands at 6 k-points, spin-polarised): 10 min on 32 vCPUs (AMD EPYC).", "r²SCAN+rVV10 single point with independent-particle optics, 2 runs (16 atoms, 256 k-points, spin-polarised): 2.6 min (1 k-point for the optics, 32 empty bands) and 94 min (96 empty bands) on 16 vCPUs (AMD EPYC).", "Together these used 33 vCPU-hours."]}}